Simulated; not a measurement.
{"formula": "CoAlW2O8", "space_group": "P-1", "property": "magnetic ground state among collinear orders", "method": {"name": "r²SCAN+U (U = 2.3 eV on Co and 3 eV on W)", "program": "dft", "known_error": "On oxides and halides with a U in our tests, it told rightly whether a magnet has a net moment or is an antiferromagnet in 158 of 184, missed measured ordered moments by 0.3 μB on average, and gave an order to 10 of 11 that really have none. Its competing phases and elements may have used one too. Put on one zero, their energies agreed within 0.13 meV per atom in nine of ten, but about one magnetic run in fifty ended in another state."}, "notes": ["The moments are spins alone, and a site's is that within a sphere whose radius is about 0.4 of its atom's shortest bond. That holds only a third to three quarters of a 4d or 5d ion's spin.", "A label such as W2 counts that element's sites, in the structure's order.", "The values with spin–orbit coupling rest on a further run, with no atom moved and the spins started along c. All the others leave it out.", "The gap in r²SCAN+U may be too narrow, but a U on Mo or W can also open a gap in a crystal that is really a metal.", "The magnetic orders were compared without spin–orbit coupling, which is strong on W, and can change which is lowest."], "caution": "Some of these results are doubtful; see the notes after them.", "structure": {"cell": {"a": 4.993, "b": 5.557, "c": 9.071, "alpha": 90.46, "beta": 89.26, "gamma": 89.06}, "sites": [["Co", "2i", 0.2441, 0.1468, 0.2602], ["Al", "2i", 0.2549, 0.1577, 0.7409], ["W", "2i", 0.2446, 0.6777, 0.9969], ["W", "2i", 0.2444, 0.6625, 0.4962], ["O", "2i", 0.0641, 0.384, 0.1108], ["O", "2i", 0.0696, 0.8604, 0.1352], ["O", "2i", 0.0837, 0.3799, 0.6235], ["O", "2i", 0.1208, 0.8888, 0.6328], ["O", "2i", 0.3843, 0.8955, 0.8745], ["O", "2i", 0.4102, 0.3839, 0.3923], ["O", "2i", 0.4246, 0.3835, 0.8906], ["O", "2i", 0.425, 0.8665, 0.356]], "relaxed_in": "r²SCAN+U (U = 2.3 eV on Co and 3 eV on W)", "starting_structure": "a calculated one from the Materials Project"}, "values": {"magnetic_order": "antiferromagnetic", "kind_of_order_is_decided_in_this_method": true, "net_moment_μB_per_formula_unit": 0.0, "site_moments_μB": {"Co": [2.52, -2.52], "W2": [0.39, -0.39]}, "with_spin_orbit": {"sizes_of_spin_moments_μB": {"Co": 2.52, "W": {"from": 0.01, "to": 0.39}}}, "without_it_on_the_same_k_points": {"sizes_of_spin_moments_μB": {"Co": 2.52, "W": {"from": 0.01, "to": 0.39}}}, "list_of_orders": [{"order": "the ground state's order (spins opposed in none of the W2–W2 pairs at 3.10 Å, all at 3.13 Å, none of the Co–W2 pairs at 3.43 Å, all at 3.44 Å, all at 3.59 Å, none of the Co–Co pairs at 5.56 Å and all at 5.59 Å)", "energy_meV_per_magnetic_atom": -34}, {"order": "spins opposed in none of the W2–W2 pairs at 3.10 Å, all at 3.13 Å, none of the Co–W2 pairs at 3.43 Å, all at 3.44 Å, all at 3.59 Å, 1/3 of the Co–Co pairs at 5.56 Å and none at 5.59 Å", "energy_meV_per_magnetic_atom": -33}, {"order": "spins opposed in all of the W2–W2 pairs at 3.10 Å, all at 3.13 Å, all of the Co–W2 pairs at 3.43 Å, all at 3.44 Å, none at 3.59 Å, 2/3 of the Co–Co pairs at 5.56 Å and none at 5.59 Å", "energy_meV_per_magnetic_atom": -30}, {"order": "parallel spins", "energy_meV_per_magnetic_atom": 0}]}, "ground_state": {"method": "r²SCAN+U", "program": "dft", "energy_above_hull_meV_per_atom": 52}, "notes_on_the_results": {"notes": ["By their coarse meshes of k-points, the list's energies can be several meV off.", "Spins are opposed in all of the W2–W2 pairs at 3.06 Å and in none at 3.10 Å. The spins form (102) layers 1.6 to 1.8 Å apart, two up and two down.", "This is the lowest state found from 29 collinear starts. The list's distances and energies, per magnetic atom, are from rougher runs with fewer k-points, on the structure relaxed from parallel spins. With the two compared states relaxed and with the full k-points, this state lies 41 meV per magnetic atom below parallel spins. The list leaves out further states, from −30 up. The atoms that count as magnetic here are all of the Co and half of the W.", "The electrons with a U may settle in several states, and this is the lowest that a search found in this cell.", "A U works against bonds between atoms of Mo or W, and favours moments in their place: in our tests with r²SCAN, it removed the pairs of MoO₂'s measured structure, and took the real La₂Mo₂O₇ from 9 to 67 meV per atom above the hull. Here such atoms have moments and lie near enough to bond, so those moments, the structure and any gap may be false, and the crystal may seem more stable than it is."]}}